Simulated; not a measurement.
{"formula": "VSnSb", "space_group": "Fddd", "property": "relaxed structure and formation energy", "method": {"name": "r²SCAN", "program": "dft", "known_error": "On magnetic metals in our tests, it missed measured formation enthalpies by 0.08 eV per atom and volumes by 2% on average. Its competing phases and elements may have used any of our builds. Put on one zero, their energies agreed within 0.13 meV per atom in nine of ten, but about one magnetic run in fifty ended in another state."}, "notes": ["A learned potential took the relaxation's first steps, and DFT finished it. No distortion of lower symmetry was looked for, except any that an order of spins or orbitals brings, so the crystal may be unstable against one.", "The values with spin–orbit coupling rest on a further run, with no atom moved and the spins started along c. All the others leave it out.", "The hull is built from a list of measured and predicted phases of these elements, in the same method. Most of those were relaxed by a learned potential and then loosely by DFT, which in a few left the potential's cell as it was.", "In our tests the cohesive energies of 22 transition metals missed by 0.4 eV per atom on average, and a compound carries its elements' errors in proportion.", "The states at the Fermi level are averaged over about 0.1 eV.", "The formation energy is relative to bcc V, grey Sn and rhombohedral Sb.", "Our list of phases has no other structure of this formula, so none was compared.", "r²SCAN puts grey tin, the reference for Sn, about 0.1 eV per atom too far below white tin, the metal (against the real difference in Mehl et al., arXiv:2010.07168). So a metal's formation energy can be about 0.1 eV too high for each Sn atom, as our fit to measured intermetallics also finds, with a wide scatter. That changes its energy above the hull only where elemental Sn is a competing phase.", "r²SCAN can give a metal moments that are too large, or that the real one lacks, and can choose the wrong order."], "structure": {"origin_choice": 2, "cell": {"a": 5.372, "b": 9.464, "c": 19.139}, "sites": [["V", "16g", 0.125, 0.125, 0.2513], ["Sn", "16f", 0.125, 0.2912, 0.125], ["Sb", "16g", 0.125, 0.125, 0.5478]], "relaxed_in": "r²SCAN", "before_relaxation": {"source": "a calculated one from the Open Quantum Materials Database", "space_group": "Fddd", "origin_choice": 2, "cell": {"a": 5.365, "b": 9.468, "c": 19.034}, "sites": [["V", "16g", 0.125, 0.125, 0.2514], ["Sn", "16f", 0.125, 0.2919, 0.125], ["Sb", "16g", 0.125, 0.125, 0.5475]]}}, "values": {"formation_energy_eV_per_atom": -0.092, "energy_above_hull_meV_per_atom": 91, "cohesive_energy_eV_per_atom": 3.58, "band_gap_eV": 0.0, "states_at_fermi_level_per_eV_per_atom": 0.55, "unenhanced_sommerfeld_coefficient_mJ_per_K2_per_mol_of_atoms": 1.29, "density_g_per_cm3": 7.96, "volume_Å3_per_atom": 20.27, "magnetic_order": "antiferromagnetic", "kind_of_order_is_decided_in_this_method": true, "net_moment_μB_per_formula_unit": 0.0, "formation_energy_with_spin_orbit_eV_per_atom": -0.088, "band_gap_with_spin_orbit_eV": 0.0, "states_at_fermi_level_with_spin_orbit_per_eV_per_atom": 0.55, "dimensions_of_bonding": 3, "is_polar": false, "nearest_neighbours_Å": {"V–V": 2.72, "V–Sn": 2.84, "V–Sb": 2.85}, "neighbours": {"V": "2 V at 2.72 Å, 4 Sn (2 at 2.84 and 2 at 2.88 Å) and 4 Sb (2 at 2.85 and 2 at 2.86 Å)", "Sn": "4 V (2 at 2.84 and 2 at 2.88 Å), 3 Sn (2 at 3.12 and 1 at 3.15 Å) and 6 Sb (4 at 3.45 and 2 at 3.49 Å)", "Sb": "4 V (2 at 2.85 and 2 at 2.86 Å), 3 Sb (1 at 2.96 and 2 at 3.28 Å) and 6 Sn (4 at 3.45 and 2 at 3.49 Å)"}, "lowest_mixture_of_other_formulas": [{"formula": "VSb", "space_group": "Cmcm", "share_of_atoms": 0.667, "formation_energy_eV_per_atom": -0.275, "structure_is_from": "the Materials Project"}, {"formula": "Sn", "share_of_atoms": 0.333}], "energy_above_that_mixture_meV_per_atom": 91}, "notes_on_the_results": {"notes": ["The relaxed crystal is itself among the listed phases, one from OQMD."]}, "run_times": {"relaxation_and_ground_state": ["The learned potential PET-OMat, first guess at the structure, which DFT may not use (12 atoms): 13 s on 4 vCPUs (AMD EPYC).", "r²SCAN single point, 6 runs (12 atoms): from 23 s (48 k-points, spin-polarised) to 88 s (160 k-points, spin-polarised, light settings) on 4 vCPUs (Intel Xeon), summing to 4.9 min.", "r²SCAN single point, 10 runs (spin-polarised): from 10 s to 36 s (both of those: 24 atoms, 80 k-points, light settings) on 16 vCPUs, summing to 3.6 min.", "r²SCAN relaxation, 5 runs (12 atoms, 160 k-points, spin-polarised): from 13 s (5 steps) to 65 s (6 steps) on 16 vCPUs, summing to 2.5 min.", "r²SCAN single point with band energies (12 atoms, 384 k-points, bands at 200 k-points, spin-polarised): 81 s on 16 vCPUs (Intel Xeon).", "r²SCAN single point with density of states (12 atoms, 81 k-points, 648-point k-mesh for the density of states, spin-polarised): 34 s on 16 vCPUs (Intel Xeon).", "r²SCAN+SOC single point with density of states (12 atoms, 81 k-points, 648-point k-mesh for the density of states): 54 s on 16 vCPUs (AMD EPYC).", "Together these used 2.7 vCPU-hours."]}}